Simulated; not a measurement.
{"property": "formation energy and charge levels of a defect in a 2D semiconductor or insulator", "host": "monolayer PtSe₂ (1T)", "formula": "PtSe2", "defect": "Pb on a site of Pt", "symbol": "Pb_Pt", "series": ["Atoms on a site of Pt, in monolayer PtSe₂, with what is put in changing", "Monolayers with Pb on the site of a cation, with the host changing"], "method": "Plane-wave PAW DFT in our DFT code, on a free-standing monolayer that repeats only in its plane, with no symmetry and no vibrations. r²SCAN+rVV10 made 53 rough relaxations in a cell of 36 sites at one k-point, from different sites, remade bonds, random moves and net spins, and from the lowest neutral shapes among 120 relaxations in a learned potential. The search had no starts from the learned potential PET-MAD. In 3,051 other cases its starts gave a neutral form over 0.1 eV (4% of a typical gap) below the other first starts' in 1.0%, and such a form of another defect in 2.4%. That test covered only neutral states. r²SCAN+rVV10 relaxed the lowest few at each charge in the main cell of 75 sites at Γ, and HSE06, which has no dispersion here, relaxed the lowest few of those, and each charge's shape at the next. r²SCAN+rVV10 also tried HSE06's lowest. rev-vdW-DF2 relaxed only r²SCAN+rVV10's lowest, or failing that HSE06's. Each of these three functionals has its own lattice, which is held. Forces were brought under 0.025 eV/Å. The charges from −2 to +2 were tried. The screened hybrid is a single point on HSE06's structure. It is r²SCAN with a share of exact exchange that follows the sheet's calculated screening, from 6% at short range to 100% at long range. Spin–orbit coupling is only in the values that name it, which are single points with any moment along the normal. Each listed charge's lowest state in the main cell was tested by our DFT code's search for lower electronic states. A charged cell is corrected to a lone defect by our own form of the dielectric-slab correction (after Komsa and others, Phys. Rev. X 4, 031044), with r²SCAN+rVV10's static polarisabilities and the far atoms' potentials.", "lab_check_and_known_error": "This kind missed its lab check for levels, sites and ionisation energies, and passed it for the type of doping. The levels were measured by tunnelling in Mo and W dichalcogenides on substrates, while these sheets are free, and are themselves uncertain by 0.1 to 0.35 eV. With spin–orbit shifts added, HSE06's one-electron levels missed 21 measured depths by 0.30 eV on average (14% of the gap, against a mark of 10%), mostly by being shallower, and ordered 87% of clearly different pairs rightly. Its charge transition levels missed 12 by 0.29 eV (15%), the screened hybrid's by 0.27 (14%), and both ordered only 55% rightly. HSE06 had the measured type of doping in 24 of 26 cases, and the site, shape or spin in 10 of 14, some of them measured on thicker crystals, and two hosts' ionisation energies missed by 3% on average. Before doubtful measurements were set aside those were 25 of 29, 10 of 15 and, for three hosts, 6%. No formation energy was checked against a measurement. In r²SCAN+rVV10, and mostly in Mo and W dichalcogenides, a cell about twice as large moved formation energies and levels by 0.02 eV on average (under 1% of the mean energy or gap), though a shallow carrier's can move by 0.2. In that functional VASP repeated 49 formation energies to 0.02 eV on average (0.7% of their mean size), and 99 levels to under 0.01 eV (0.3% of the gap). In 59 cases from across this kind, a search with three times the starts found an HSE06 state that was over 0.1 eV lower (4% of a typical gap) at 10 of 195 charges, by up to 0.85 eV, though at none in a Mo or W dichalcogenide.", "definitions": "A defect counts as named while its guests stay near their sites and no other atom leaves its own by most of a bond. Other defects of the same atoms, such as swaps, weren't searched in full. Charge transition levels are thermodynamic, between the lowest shapes and spins found at each charge, and include the weakly screened energy of charging a sheet in vacuum. Of the band gaps, only the screened hybrid's and G₀W₀'s have that energy too, so a level just beyond another method's edge (a negative depth) can be inside a free sheet's gap. The screened hybrid's depths can be a few tenths of an eV too large, as its gap is mostly wider than G₀W₀'s and lacks spin–orbit coupling. A substrate or a dielectric would narrow the gap, and make donors and acceptors shallower. A carrier spreads over the cell if its mean weight on the outer half of the atoms is over 60% of that on all. A charge that is only such a carrier isn't counted, and a method that doesn't hold a charge has no value for its levels. A defect that is positive at mid-gap acts as a donor, and one that is negative as an acceptor, while a neutral one may still be a deep trap. There two charges are given where a level lies within 0.1 eV, and a neutral defect's spread carrier counts as given up. The screening length is 2π times the in-plane polarisability. One-electron levels are Kohn–Sham eigenvalues above that method's valence band, aligned by the far atoms with no charge correction. They're among the ten bands on either side of the last filled one, less those that spread over the cell. Without spin or spin–orbit coupling each holds two electrons. HSE06's solid reservoirs have r²SCAN+rVV10's cells, which are scaled to its own minimum unless they hold layers, chains or molecules. In a limit that is rich in one of the host's elements, the monolayer sets the other's, and no further compound is considered. A method in which the monolayer is unstable against its elements has no such limits. Heights count from the bent sheet, and nearest atoms are in Å from the defect's middle, with z along the normal. Moments are Hirshfeld's. A small v is a vacancy.", "notes": ["HSE06 suits metals poorly, so its formation energies that rest on metallic Pt are less sure, though the levels don't rest on that. In HSE06, r²SCAN+rVV10 and rev-vdW-DF2 that metal has a cohesion of about 4.9, 6.1 and 5.9 eV an atom.", "At the charge +2, r²SCAN+rVV10 didn't hold a further hole at the defect.", "At the charge +1, r²SCAN+rVV10 didn't hold a further hole at the defect.", "In HSE06 the level to the charge -2 lies well inside the conduction band, and isn't listed.", "In HSE06 the charge -1 is stable over less than 0.15 eV, which is within the method's error."], "host_values": {"lattice_constants_Å": {"HSE06": [3.692], "r²SCAN+rVV10": [3.684], "rev-vdW-DF2": [3.719]}, "bonds_in_HSE06_Å": {"Pt–Se": [2.5]}, "band_gap_eV": {"HSE06": 1.98, "screened hybrid": 2.47, "r²SCAN+rVV10": 1.57, "rev-vdW-DF2": 1.3, "r²SCAN+rVV10 with spin–orbit coupling": 1.4, "G₀W₀ from r²SCAN, on HSE06's structure": 2.35}, "valence_band_from_the_vacuum_eV": {"HSE06": -6.13, "screened hybrid": -6.44, "r²SCAN+rVV10": -5.95, "rev-vdW-DF2": -5.86, "r²SCAN+rVV10 with spin–orbit coupling": -5.75}, "static_screening_length_in_r²SCAN+rVV10_Å": 45.9, "formation_energy_eV_per_formula_unit": {"HSE06": -1.55, "r²SCAN+rVV10": -1.06, "rev-vdW-DF2": -0.88}}, "formation_energy_when_neutral_eV": {"caution": "Some of these results are doubtful; see the notes after them.", "from fcc Pb and fcc Pt": {"HSE06": 1.11, "r²SCAN+rVV10": 0.62, "rev-vdW-DF2": 0.66}, "on the two limits": "They are lower bounds, since a guest's own compounds with the host's elements may form first, which can raise them by several eV.", "Pt-rich, with Pb from fcc Pb": {"HSE06": 1.11, "r²SCAN+rVV10": 0.62, "rev-vdW-DF2": 0.66}, "Se-rich, with Pb from fcc Pb": {"HSE06": -0.44, "r²SCAN+rVV10": -0.44, "rev-vdW-DF2": -0.22}, "notes_on_the_results": {"caution": ["The defect overlaps its images, so this value depends on the cell's size. In r²SCAN+rVV10 it moves by +0.16 eV from Γ to the zone's boundary."]}}, "charge_with_the_Fermi_level_at_mid_gap": {"HSE06": "0", "screened hybrid": "0", "r²SCAN+rVV10": "0", "rev-vdW-DF2": "0"}, "charges_stable_within_the_gap": {"HSE06": [0, -1], "screened hybrid": [0, -1]}, "charge_transition_levels": [{"transition": "(0/-1)", "from_the_vacuum_eV": {"HSE06": -4.19, "screened hybrid": -4.23, "r²SCAN+rVV10": -4.26, "rev-vdW-DF2": -4.37, "r²SCAN+rVV10 with spin–orbit coupling": -4.23}, "above_the_valence_band_eV": {"HSE06": 1.94, "screened hybrid": 2.21, "r²SCAN+rVV10": 1.69, "rev-vdW-DF2": 1.49, "r²SCAN+rVV10 with spin–orbit coupling": 1.52}, "below_the_conduction_band_eV": {"HSE06": 0.04, "screened hybrid": 0.26, "r²SCAN+rVV10": -0.12, "rev-vdW-DF2": -0.19, "r²SCAN+rVV10 with spin–orbit coupling": -0.13}}], "agreement_of_the_methods": "HSE06, r²SCAN+rVV10 and rev-vdW-DF2 agree on the sign of the formation energy from the elements, and span 0.49 eV, or 44% of the largest. HSE06, screened hybrid, r²SCAN+rVV10 and rev-vdW-DF2 agree on its charge at mid-gap. From the vacuum, the 4 functionals' (0/-1) levels span 0.18 eV, or 9% of HSE06's gap.", "states": [{"charge": 0, "method": "HSE06", "net_spin_μB": 0, "structure": "One Pb lies on a site of Pt, with 6 Se at 2.76 Å.", "Bader_charges_e": ["Pb +1.10"], "one_electron_levels_in_the_gap_eV": {"HSE06": ["1.80: empty, 69% on Se, 20% on Pt, 11% on Pb"], "r²SCAN+rVV10 with spin–orbit coupling": ["1.20 (×2): empty"]}, "nearest_atoms": ["Pb 0.00 0.00 0.00", "Se 2.05 -1.18 1.41", "Se 0.00 2.37 1.41", "Se 2.05 1.19 -1.42", "Se -2.05 -1.18 1.41", "Se 0.00 -2.37 -1.42", "Se -2.05 1.19 -1.42", "Pt -3.73 0.00 0.00", "Pt -1.86 3.23 0.00", "Pt 1.86 -3.23 0.00", "Pt 3.73 0.00 0.00", "Pt 1.86 3.23 0.00", "Pt -1.86 -3.23 0.00"]}, {"charge": -1, "method": "HSE06", "net_spin_μB": 1, "structure": "One Pb lies on a site of Pt, with 6 Se at 2.84 Å.", "largest_moments_μB": ["Se 0.12", "Se 0.12", "Se 0.12", "Se 0.12", "Se 0.12", "Se 0.12", "Pb 0.11"], "Bader_charges_e": ["Pb +1.03"], "one_electron_levels_in_the_gap_eV": {"HSE06": ["1.37: up, filled, 72% on Se, 15% on Pt, 13% on Pb", "0.16 (×2): down, filled, 85% on Se, 12% on Pt"], "r²SCAN+rVV10 with spin–orbit coupling": ["0.12: filled", "1.13: filled", "1.29: empty"]}, "charge_correction_eV": 0.76, "nearest_atoms": ["Pb 0.00 0.00 0.00", "Se 2.11 1.22 -1.46", "Se 0.00 -2.44 -1.46", "Se -2.11 1.22 -1.46", "Se 2.11 -1.22 1.46", "Se -2.11 -1.22 1.46", "Se 0.00 2.44 1.46", "Pt -1.87 3.24 0.00", "Pt 1.87 -3.24 0.00", "Pt 1.87 3.24 0.00", "Pt -1.87 -3.24 0.00", "Pt -3.74 0.00 0.00", "Pt 3.74 0.00 0.00"]}], "run_times": ["r²SCAN+rVV10 single point in our DFT code (36 atoms): 16 s on 4 vCPUs (AMD EPYC).", "r²SCAN+rVV10 rough relaxations of the search, up to eight in turn, in our DFT code, 13 runs (36 atoms): 34 to 905 s each on 4 vCPUs (AMD EPYC 9755).", "relaxations with a learned potential, and not DFT (36 atoms): 9 s on one shared H100.", "r²SCAN+rVV10 single point in our DFT code, 5 runs (75 atoms): 33 to 219 s each on 16 vCPUs (AMD EPYC, AMD EPYC 9755).", "r²SCAN+rVV10 relaxation in our DFT code, 5 runs (75 atoms): 109 to 277 s each on 16 vCPUs (AMD EPYC 9755).", "HSE06 single point in our DFT code (75 atoms): 15 s on one H200.", "HSE06 relaxation in our DFT code, 7 runs (75 atoms): 11 to 18 s each on one H100.", "HSE06 search for a lower electronic state in our DFT code, 3 runs (75 atoms): 24 to 36 s each on one H100.", "r²SCAN+rVV10 search for a lower electronic state in our DFT code, 3 runs (75 atoms): 271 to 664 s each on 16 vCPUs (AMD EPYC 9755, Intel Xeon 6975P-C).", "screened hybrid single point in our DFT code (75 atoms): 23 s on one H200.", "screened hybrid single point with a search for a lower electronic state in our DFT code, 3 runs (75 atoms): 41 to 83 s each on one H100.", "rev-vdW-DF2 single point in our DFT code (75 atoms): 21 s on 16 vCPUs (AMD EPYC).", "rev-vdW-DF2 relaxation with a search for a lower electronic state in our DFT code, 3 runs (75 atoms): 72 to 212 s each on 16 vCPUs (AMD EPYC 9755).", "r²SCAN+rVV10 spin–orbit single point in our DFT code (75 atoms): 12 s on one H100.", "r²SCAN+rVV10 spin–orbit single point with a search for a lower electronic state in our DFT code, 3 runs (75 atoms): 19 to 30 s each on one H100."]}